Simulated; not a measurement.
{"formula": "PuBi2", "space_group": "Cmcm", "property": "plasma frequency and Fermi velocity", "method": {"name": "r²SCAN+rVV10", "program": "The DFT code and BoltzTraP2 26.3.1", "known_error": "In our tests on 28 metals, its plasma frequencies missed the measured ones by 13% in the median and were mostly too high, most of all in the magnets Fe and FeSn, at 1.7 and 2.6 times the measured."}, "notes": ["BoltzTraP2 interpolated the bands from 9703 irreducible k-points. The sums over the Fermi surface are at 300 K, without spin–orbit coupling. The plasma frequency is Drude's, unscreened. All electrons are taken to have one mean free path λ, which isn't calculated. Correlations that make electrons heavier are left out.", "In reality an actinide's 5f bands are much changed by spin–orbit coupling and by correlation, which are left out, so these figures are only a rough guide wherever those bands reach the Fermi level.", "These are the figures of the magnetic order that is given, and can change much with that order.", "The remaining notes are on the crystal's structure and ground state.", "A partly filled 5f shell has several states in r²SCAN, and a calculation can end in one that is up to 0.1 eV per atom above the lowest, with another gap and another ranking of the magnetic orders. In our tests, r²SCAN's volumes for metals with moments on plutonium ran from 6% too small to 10% too large.", "The ground state's moments on plutonium are the spins alone, without the orbital moments that spin–orbit coupling brings. The real moments on plutonium, and their order, may be quite different, and in many such metals they vanish.", "DFT can miss strong correlation in the 5f bands of plutonium, so the real states at the Fermi level may be quite different.", "r²SCAN+rVV10 can give a metal moments that are too large, or that the real one lacks, and can choose the wrong order."], "caution": "The crystal's structure or ground state is in some doubt; see the notes after the results.", "values": {"plasma_frequency_eV": 3.12, "rms_fermi_velocity_1e5_m_per_s": 3.57, "resistivity_times_mean_free_path_1e-16_ohm_m2": 22.1, "lowest_plasma_frequency_eV": 1.18, "highest_plasma_frequency_eV": 3.94, "resistivity_times_mean_free_path_along_best_axis_1e-16_ohm_m2": 13.9, "resistivity_times_mean_free_path_along_worst_axis_1e-16_ohm_m2": 88.1}, "structure": {"cell": {"a": 4.534, "b": 17.06, "c": 4.585}, "sites": [["Pu", "4c", 0, 0.099, 0.25], ["Bi", "4c", 0, 0.4305, 0.25], ["Bi", "4c", 0, 0.7495, 0.25]], "relaxed_in": "r²SCAN+rVV10", "starting_structure": "a calculated one, made by putting other elements into a structure from the Materials Project or the Crystallography Open Database and relaxing it with the learned potential PET-OMat"}, "ground_state": {"method": "r²SCAN+rVV10", "program": "dft", "energy_above_hull_meV_per_atom": 0, "magnetic_order": "antiferromagnetic"}, "notes_on_the_results": {"notes": ["The plasma frequency is 3.94 eV along c, 3.50 along a and 1.18 along b, with a root mean square of 3.12. On their own k-mesh, these sums have 0.86 states per eV and atom at the Fermi level.", "The resistivity times λ is 13.9 × 10⁻¹⁶ Ω m² along c, 18.9 along a and 88.1 along b, with a harmonic mean of 22.1.", "The remaining notes are on the crystal's structure and ground state.", "In its magnetic order, a distortion shifts atoms by up to 0.01 Å, which is averaged out in the structure that is given.", "Spin–orbit coupling takes the ground state's density of states at the Fermi level from 0.88 to 1.13 per eV per atom. So large a change may come from a sharp peak, and is then unreliable."]}, "run_times": {"this_property": ["r²SCAN+rVV10 single point with band energies, 32 runs (12 atoms, 270 k-points, spin-polarised): from 2.7 min (bands at 451 k-points) to 20 min (bands at 606 k-points) on 16 vCPUs, summing to 5.5 h.", "BoltzTraP2, band interpolation and Boltzmann transport, 4 runs (12 atoms, 16 bands): from 3 s (64 irreducible k-points) to 8 s (1,185 irreducible k-points) on 4 vCPUs (Intel Xeon), summing to 20 s.", "BoltzTraP2, band interpolation and Boltzmann transport, 2 runs (12 atoms, 16 bands): 30 s (3,393 irreducible k-points) and 4.7 min (9,703 irreducible k-points) on 32 vCPUs (AMD EPYC).", "Together these used 90 vCPU-hours."]}}